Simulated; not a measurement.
{"material": "amorphous Al₆₉Si₃₁ oxynitride with 32% N", "nominal_atomic_percent": {"Al": 28.43, "N": 18.81, "O": 39.98, "Si": 12.77}, "how_its_cells_were_made": "The learned potential PET-MAD-S 1.6 cooled 6 melts of about 102 atoms (starting temperature 3900 to 4200 K) at 85 to 93 K/ps, with its pressure corrected to DFT's, to 45% of their starting temperature, and then to 300 K in a few ps. VASP, in r²SCAN+rVV10 without spin, then relaxed each glass's atoms and volume at 0 K. Springs kept the hot anions from pairing. So fast a quench leaves more disorder than a real glass has, and the composition may really crystallise or unmix.", "cells": 6, "density": {"method": "The volume that VASP's r²SCAN+rVV10 gave after the learned potential's quench.", "known_error": "It was 4% from the measured density (root mean square) in 45 oxide glasses and dense films.", "g_per_cm3": 3.05}, "thermal_conductivity": {"method": "Calculated by the harmonic theory of Allen and Feldman, in r²SCAN+rVV10 without spin, by our plane-wave PAW DFT code. That relaxed each cell's atoms again at its volume, to 0.003 eV/Å, and found its force constants by perturbation theory, at 500 eV and Γ. They were interpolated to 4×4×4 wavevectors, with the long-ranged forces of the Born charges. A mode's diffusivity sums its couplings to the others by the heat flux, and we gave that sum's delta function a Gaussian's standard deviation of 1.5 to 1.6 meV, which is four spacings of the lower half of the modes. The modes have Bose–Einstein statistics, and the structure is frozen at every temperature. Anharmonicity, the long free paths of sound waves, any electrons' heat and a film's interfaces are left out.", "known_error": "It usually reads low, and it failed its check on films. For about 55 bulk oxide glasses at room temperature, it gave a median 0.8 of the measured value, and 0.65 to 1.1 for eight in ten. About a quarter of those were measured as diffusivities, which we multiplied by our own heat capacities. For 19 oxide and nitride films the median was 0.8 too, but that range was 0.5 to 1.6, and it predicted the changes between one laboratory's films no better than assuming none. In–Zn and In–Ga–Zn oxides read 0.45 to 0.75, and no oxide of Hf or Zr could be checked. Other temperatures are nearly unchecked, and the cold values can be much lower still, as Si₃N₄'s was at 100 K.", "numerical_tests": "In tests on three to fourteen oxide cells each, other k-points, a higher cutoff or HSE06 moved the value at 300 K by under 2%. Twice the atoms moved Al₂O₃'s by 2%, and SiO₂'s by −1 ± 8%. VASP's force constants, with our own sum, agreed within 3% in two cells.", "cautions": ["Some of these results are doubtful; see the notes after them."], "at_300_k_w_per_m_k": 1.36, "its_standard_error_over_the_cells": 0.03, "by_cell_at_300_k_w_per_m_k": {"1": 1.44, "2": 1.33, "3": 1.41, "4": 1.36, "5": 1.23, "6": 1.38}, "thermal_diffusivity_at_300_k_mm2_per_s": 0.589, "by_temperature_w_per_m_k": {"100 K": 0.517, "150 K": 0.823, "200 K": 1.06, "250 K": 1.23, "300 K": 1.36, "400 K": 1.53, "500 K": 1.63, "600 K": 1.69}, "notes_on_the_results": {"cautions": ["In cells 1, 2 and 3, halving or doubling the Gaussian changes the value at 100 K by 11 to 14%."]}}, "minimum_thermal_conductivity": {"method": "Cahill and Pohl's formula, for comparison, with the speeds of sound from Voigt's averages of VASP's r²SCAN+rVV10 elastic constants. For those a learned potential proposed how the ions follow a strain.", "known_error": "For about 75 oxides and nitrides, the value at 300 K was a median 1.0 times the measured one, and 0.7 to 1.6 for eight in ten. Such cells' Young's moduli average about a fifth under the measured ones, so the speeds are probably a tenth low.", "longitudinal_and_transverse_speeds_km_per_s": [8.35, 4.68], "at_300_k_w_per_m_k": 1.5, "at_high_temperature_w_per_m_k": 2.0}, "thermodynamics": {"method": "Our harmonic sums over the same r²SCAN+rVV10 modes of our DFT code, at constant volume.", "known_error": "They weren't checked against measurements. They leave out anharmonicity, expansion, the glass transition and the configurational entropy.", "heat_capacity_j_per_g_k": {"100 K": 0.21, "150 K": 0.377, "200 K": 0.527, "250 K": 0.654, "300 K": 0.757, "400 K": 0.903, "500 K": 0.996, "600 K": 1.06}, "vibrational_entropy_at_300_k_j_per_k_and_mole_of_atoms": 12.4, "zero_point_energy_mev_per_atom": 97.3}, "vibrations": {"method": "Our sums over the same harmonic r²SCAN+rVV10 modes and Allen–Feldman diffusivities of our DFT code, with the cells pooled. A participation ratio is 1 where all atoms share a mode's energy equally.", "known_error": "They weren't checked against measurements. In four cells of various glasses, VASP's wavenumbers agreed within about 5 cm⁻¹ (root mean square). So small a cell describes the lowest band poorly, and overstates a localised mode's participation ratio.", "columns": ["per cent of the modes", "their mean diffusivity in mm²/s", "per cent of the conductivity at 300 K", "their mean participation ratio at Γ", "per cent of the infrared intensity at Γ, by the Born charges of every cell"], "by_wavenumber_per_cm": {"0 to 100": [2.0, 1.542, 8.3, 0.28, 0.3], "100 to 200": [9.5, 0.808, 20.3, 0.47, 1.7], "200 to 300": [14.1, 0.695, 24.0, 0.47, 3.4], "300 to 400": [14.1, 0.62, 19.2, 0.47, 6.6], "400 to 500": [11.6, 0.509, 11.3, 0.47, 8.6], "500 to 600": [10.8, 0.429, 7.4, 0.42, 11.2], "600 to 700": [10.6, 0.327, 4.5, 0.36, 16.3], "700 to 800": [8.8, 0.267, 2.5, 0.28, 18.3], "800 to 900": [6.9, 0.236, 1.3, 0.19, 12.6], "900 to 1000": [5.5, 0.188, 0.6, 0.13, 8.8], "1000 to 1100": [4.2, 0.202, 0.4, 0.1, 7.7], "1100 to 1200": [1.7, 0.159, 0.1, 0.05, 3.8], "1200 to 1300": [0.2, 0.053, 0.0, 0.02, 0.5]}}, "dielectric_response": {"method": "Perturbation theory in r²SCAN+rVV10 by our DFT code, on a shifted 2×2×2 mesh, with the ions' part from the harmonic modes at Γ. One soft mode can dominate that part in a cell, so these are medians over every cell.", "known_error": "These weren't themselves checked against measurements. In 356 oxide cells both constants were a median 2% above those of a method in VASP, whose static constant erred by about 25% against measured oxides. That one was 1.6 to 1.8 times too high for five of nine films with much La or Zr, and only 0.4 to 0.6 of the four highest measured constants, those of Nb₂O₅, SrTa₂O₆, LaLuO₃ and a bismuth borate.", "electronic_dielectric_constant": 3.2, "static_dielectric_constant": 8.9, "mean_born_charges_e": {"Al": 2.77, "N": -2.23, "O": -1.93, "Si": 3.16}}, "run_times": ["r²SCAN+rVV10 relaxation, perturbation theory with a field and Allen–Feldman sums in our DFT code, 6 runs (102 to 104 atoms): 339 to 406 s each on 16 vCPUs (AMD EPYC)."]}